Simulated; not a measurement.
{"formula": "Cr3Al", "space_group": "Immm", "property": "effective masses", "method": {"name": "r²SCAN without spin–orbit coupling or phonons, as the bare bands' conductivity masses, averaged over each edge's carriers at 300 K", "program": "The DFT code and BoltzTraP2 26.3.1", "known_error": "We have no test on magnets, whose masses depend strongly on the functional."}, "notes": ["A carrier's mass is the harmonic mean over directions.", "The distance to the next band is the least at one k-point, among the states within 0.1 eV of the edge.", "The moments are held in their order, which a real crystal may have lost at 300 K. Another order, even of nearly the same energy, can halve or double a heavy mass.", "The remaining notes are on the crystal's structure and ground state.", "In an intermetallic compound, boride, carbide or silicide of a transition metal, the gap in r²SCAN can be too wide as well as too narrow.", "r²SCAN can choose the wrong magnetic order, or give one to a crystal that really has none."], "caution": "Some of these results are doubtful; see the notes after them.", "structure": {"cell": {"a": 3.011, "b": 4.213, "c": 8.394}, "sites": [["Cr", "2a", 0, 0, 0], ["Cr", "4j", 0.5, 0, 0.2414], ["Al", "2c", 0.5, 0.5, 0]], "relaxed_in": "r²SCAN", "starting_structure": "a calculated one from the Alexandria database"}, "values": {"electron_mass_mₑ": 0.9, "electron_masses_by_direction_mₑ": {"along a": 0.55, "along b": 1.1, "along c": 1.5}, "electron_density_of_states_mass_mₑ": 2.4, "effective_density_of_conduction_states_at_300_K_per_cm3": 9.6e+19, "distance_to_the_next_conduction_band_of_its_spin_eV": 0.01, "hole_mass_mₑ": 0.49, "hole_masses_by_direction_mₑ": {"along b": 0.46, "along a": 0.5, "along c": 0.52}, "hole_density_of_states_mass_mₑ": 0.77, "effective_density_of_valence_states_at_300_K_per_cm3": 1.7e+19, "distance_to_the_next_valence_band_of_its_spin_eV": 0.34}, "ground_state": {"method": "r²SCAN", "program": "dft", "energy_above_hull_meV_per_atom": 0, "magnetic_order": "antiferromagnetic"}, "notes_on_the_results": {"notes": ["HSE06 leaves no gap, so the real crystal may be a semimetal without these band edges.", "The magnetic cell is twice as large as the crystal's primitive cell. That folds the bands, so the next band can be the same one, brought from another wavevector."]}, "run_times": {"this_property": ["r²SCAN single point with band energies, 5 runs (8 atoms, 378 k-points, spin-polarised): from 9 s (bands at 100 k-points) to 16 s (bands at 320 k-points) on 16 vCPUs (Intel Xeon), summing to 66 s.", "r²SCAN single point with band energies, 2 runs (8 atoms, 378 k-points, spin-polarised): 17 s (bands at 1 k-point) and 18 s (bands at 30 k-points) on 4 vCPUs (Intel Xeon).", "BoltzTraP2, band interpolation and Boltzmann transport (8 atoms, 14 bands, 608 irreducible k-points): 40 s on 4 vCPUs (AMD EPYC).", "Together these used 23 vCPU-minutes."]}}